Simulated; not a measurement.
{"formula": "PbTa2V2O11", "space_group": "R-3m", "property": "large polarons", "method": {"name": "r²SCAN, by Fröhlich's model and Feynman's solution of it, from the band masses, the Born charges and the vibrations at Γ", "program": "dft", "known_error": "In our tests on six simple semiconductors and halides, the electrons' coupling lay within 20% of the value that follows from measurements in five (listed by Devreese, arXiv:cond-mat/0004497) and was half of it in CuCl (whose measured phonon we took from memory), and holes, edges of d or f bands and compounds of Pb, Bi or Po weren't tested."}, "notes": ["Spin–orbit coupling is left out. Where an edge is made of the levels of Pb or Ta, other than s levels, it can change that carrier's mass severalfold, and the other values change with the mass.", "Masses are in electron masses, at the polar phonons' energy from each band edge, and α is the Fröhlich coupling. The model leaves out short-range forces, which can trap a carrier whatever its α.", "Here k is in the reciprocal vectors of the cell that is given.", "The remaining notes are on the crystal's structure and ground state.", "In our tests on thirteen oxides of pentavalent V, the gap in r²SCAN was from 13% narrower than the measured one to 30% wider, and more often wider.", "With spin–orbit coupling a gap in r²SCAN is usually too narrow, so it needn't be nearer the real one than the gap without."], "caution": "Some of these results are doubtful; see the notes after them.", "values": {"electron_frohlich_coupling": null, "electron_polaron_binding_meV": null, "electron_polaron_mass_m_e": null, "hole_frohlich_coupling": null, "hole_polaron_binding_meV": null, "hole_polaron_mass_m_e": null, "mean_longitudinal_polar_phonon_meV": null}, "structure": {"cell": {"a": 5.558, "c": 27.06}, "sites": [["Pb", "3a", 0, 0, 0], ["Ta", "6c", 0, 0, 0.1292], ["V", "6c", 0, 0, 0.3933], ["O", "6c", 0, 0, 0.3331], ["O", "9d", 0.5, 0, 0.5], ["O", "18h", 0.1609, 0.8391, 0.0793]], "relaxed_in": "r²SCAN", "starting_structure": "a calculated one from the Open Quantum Materials Database"}, "ground_state": {"method": "r²SCAN", "program": "dft", "energy_above_hull_meV_per_atom": 12, "magnetic_order": "none"}, "notes_on_the_results": {"notes": ["A vibration at Γ is imaginary, at 60i cm⁻¹, so the crystal would distort. That vibration's kinetic energy is 65% O and 29% Pb.", "ε∞ is 4.50. What follows is for the undistorted crystal, and leaves out any vibration that stays imaginary with the long wave's own field. By the others, 1/ε∞ − 1/ε₀, as a mean over directions, is 0.206. The longitudinal polar modes that screen most lie between 19 and 120 meV. One mean stands for them only roughly. Of all this, only ε∞ counts as a value.", "Electrons, at Γ: the conductivity mass is 1.3, and α uses ⟨√m⟩² = 1.3, over 2 bands. Summed over the polar modes, α is 4.10, and with a mean phonon of 54 meV the length √(ħ/2mω) is 7.3 Å. The polaron is bound by 236 meV, and its mass is 3.6. The bands' mixing, which is left out, would make the polaron heavier. By direction and band, the masses run from about 0.59 to 3.1 or more, so one mass stands for them only roughly. None of these numbers for the electrons counts as a value, since the crystal would distort.", "Holes, at the zone-boundary point k = (0, 0, 1.5): the conductivity mass is 2.1, and α uses ⟨√m⟩² = 2.6. Summed over the polar modes, α is 5.96, and with a mean phonon of 53 meV the length √(ħ/2mω) is 5.3 Å. The polaron is bound by 350 meV, and its mass is 57. With the band's anisotropy, the coupling is taken to add to the polaron's mass as α = 7.81 would in a round band. By direction and band, the masses run from about 1.3 to 14 or more, so one mass stands for them only roughly. The polaron's binding and mass are unsure, since so strongly coupled a carrier may well trap itself and hop, which a large polaron's model doesn't describe. Another valley at the zone-boundary point k = (0, 0.5, 1), 0.09 eV further from the gap, is left out. None of these numbers for the holes counts as a value, since the crystal would distort."]}, "run_times": {"this_property": ["r²SCAN DFPT Γ-point phonons, permittivity and Born charges with their ground state (16 atoms, 32 k-points, further k-points of its own for the field's response): 42 s on 16 vCPUs (Intel Xeon).", "r²SCAN single point with band energies, 5 runs (16 atoms, 32 k-points): from 6 s (bands at 5 k-points) to 26 s (bands at 56 k-points) on 4 vCPUs (Intel Xeon), summing to 78 s.", "Together these used 16 vCPU-minutes."]}}